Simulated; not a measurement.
{"formula": "CrVO3", "space_group": "P1", "property": "altermagnetism and spin splitting", "method": {"name": "r²SCAN+U (U = 1 eV on Cr and 1 eV on V)", "program": "dft", "known_error": "Its classing of a given order agreed with a second analysis for all 137 antiferromagnets in our tests, so it is as sure as the calculated order and structure."}, "notes": ["In the calculated order, spins are opposed in all of the Cr4–V4 pairs at 2.72 Å and in all of the Cr2–V3 pairs at 2.72 Å. An element's sites are numbered as they come in the structure. The real crystal's pattern can be another.", "The remaining notes are on the crystal's structure and ground state.", "In our tests on oxides, the gap in r²SCAN with a U missed measured ones by 0.5 eV on average, and was about as often too wide as too narrow.", "r²SCAN+U can choose the wrong magnetic order, or give one to a crystal that really has none."], "structure": {"cell": {"a": 4.992, "b": 5.429, "c": 8.644, "alpha": 105.4, "beta": 90.03, "gamma": 117.37}, "sites": [["Cr", "1a", 0, 0, 0], ["Cr", "1a", 0.0398, 0.0834, 0.3488], ["Cr", "1a", 0.2496, 0.5006, 0.749], ["Cr", "1a", 0.4982, 0.001, 0.5012], ["V", "1a", 0.2964, 0.5931, 0.0989], ["V", "1a", 0.5461, 0.0936, 0.8485], ["V", "1a", 0.7441, 0.4913, 0.2511], ["V", "1a", 0.7931, 0.5924, 0.5994], ["O", "1a", 0.2004, 0.7946, 0.3009], ["O", "1a", 0.2387, 0.7911, 0.9504], ["O", "1a", 0.2486, 0.7935, 0.646], ["O", "1a", 0.2968, 0.2874, 0.2022], ["O", "1a", 0.294, 0.2914, 0.8942], ["O", "1a", 0.3339, 0.2883, 0.5488], ["O", "1a", 0.7022, 0.7882, 0.8007], ["O", "1a", 0.7423, 0.7961, 0.4535], ["O", "1a", 0.7436, 0.7937, 0.1457], ["O", "1a", 0.7968, 0.2893, 0.3964], ["O", "1a", 0.8019, 0.294, 0.7007], ["O", "1a", 0.8389, 0.289, 0.0499]], "relaxed_in": "r²SCAN+U (U = 1 eV on Cr and 1 eV on V)", "starting_structure": "a calculated one from the Materials Project"}, "values": {"is_altermagnet": false, "largest_spin_moment_within_a_sphere_μB": 2.41}, "ground_state": {"method": "r²SCAN+U", "program": "dft", "energy_above_hull_meV_per_atom": 5, "magnetic_order": "antiferromagnetic"}, "notes_on_the_results": {"notes": ["It isn't an altermagnet, since a translation takes one spin's atoms to the other's, which makes the two spins' bands the same at every k-point. None of the orders that were searched is one."]}}